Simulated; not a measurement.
{"formula": "Ba2GaBiP", "space_group": "P2_1/m", "property": "surface energy and work function", "of": {"face": "(1 0 -1)", "termination": "Bi, with Ba at 0.88 Å beneath it as cut"}, "method": {"name": "r²SCAN+rVV10 on a slab", "program": "dft", "known_error": "In our r²SCAN tests, work functions were 0.2 eV too low on average and up to 0.7 (37 faces of 16 crystals), and five elements' mean surface energies within 21% of measurement; compounds' are untested."}, "notes": ["The surface stress is rough: in our test on one face of a metal, it went from 0.8 to 1.9 N/m with the mesh and the thickness.", "The cut breaks 12.0 Ba–Bi (3.82 to 3.84 Å) bonds per nm², for the two new faces together.", "The slab is bare and stoichiometric. A learned potential (PET-OMat) chose its cut and starting positions, from which r²SCAN+rVV10 relaxed it. A reconstruction may have been missed, and no other thickness was tried.", "The values leave out spin–orbit coupling."], "structure": {"cell": {"a": 7.647, "b": 4.647, "c": 10.226, "beta": 107.79}, "sites": [["Ba", "2e", 0.2127, 0.25, 0.395], ["Ba", "2e", 0.2436, 0.25, 0.9801], ["Ga", "2e", 0.5223, 0.25, 0.7229], ["Bi", "2e", 0.6864, 0.25, 0.2963], ["P", "2e", 0.83, 0.25, 0.8309]], "relaxed_in": "r²SCAN+rVV10", "starting_structure": "a calculated one from the Alexandria database", "slab": {"atoms": 20, "thickness_A": 13.9, "surface_cell": {"a": 4.65, "b": 10.74, "gamma": 90.0}}}, "values": {"surface_energy_J_per_m2": 0.45, "work_function_eV": 2.71, "tensile_surface_stress_averaged_over_directions_N_per_m": -0.1, "outer_atoms_move_out_from_slab_middle_A": {"Bi": -0.07}}, "ground_state": {"method": "r²SCAN+rVV10", "program": "dft", "energy_above_hull_meV_per_atom": 49, "magnetic_order": "none"}, "run_times": {"this_property": ["The learned potential PET-OMat, first guess at the structure, which DFT may not use (10 atoms): 7 s on 4 vCPUs (Intel Xeon).", "The learned potential PET-OMat, screening and relaxations of candidate slabs, 3 runs (at most 112 atoms): from 34 s (1 face) to 3.3 min (14 faces) on 16 vCPUs (AMD EPYC), summing to 4.7 min.", "r²SCAN+rVV10 relaxation in a fixed cell, 3 runs (20 atoms, cell with vacuum): from 41 s (40 k-points, 7 steps) to 43 s (32 k-points, 7 steps) on 16 vCPUs (AMD EPYC), summing to 2.1 min.", "r²SCAN+rVV10 single point, 6 runs: from 21 s (10 atoms, 648 k-points) to 57 s (20 atoms, 96 k-points, cell with vacuum) on 16 vCPUs, summing to 3.2 min.", "Together these used 2.7 vCPU-hours.", "These runs were for 3 cuts of its faces together."]}}